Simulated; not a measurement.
{"formula": "Bi3NbO7", "space_group": "C222_1", "property": "electronic permittivity and Born charges", "method": {"name": "HSE06 perturbation theory, with the ions held, on the structure from r²SCAN", "program": "dft", "known_error": "In our tests of HSE06 on 19 crystals without moments, the electronic permittivity was typically 2% from the measured one, and at worst 35% too low."}, "notes": ["Those differ slightly, which adds to the error of any difference between the runs, and can by itself fail a check.", "The indices and the reflectance, at normal incidence, hold well below the gap and above the vibrations, and the polarisability is by Clausius and Mossotti's relation. A single permittivity is a mean over directions, and the single index and the reflectance follow from the mean electronic permittivity. The principal indices are listed lowest first, and the birefringence is their spread.", "Tensors have x along a and y in the plane of a and b, and a Born tensor is that of the atom at its site's listed position, with a row for each direction of the field. An element's sites are numbered in the structure's order.", "The values leave out spin–orbit coupling.", "The remaining notes are on the crystal's structure and ground state.", "With spin–orbit coupling a gap in r²SCAN is usually too narrow, so it needn't be nearer the real one than the gap without."], "caution": "Some of these results are doubtful; see the notes after them.", "structure": {"cell": {"a": 7.881, "b": 10.914, "c": 7.612}, "sites": [["Bi", "4a", 0.049, 0, 0], ["Bi", "8c", 0.2381, 0.2564, 0.7586], ["Nb", "4a", 0.5067, 0, 0], ["O", "4b", 0, 0.1354, 0.25], ["O", "4b", 0, 0.5543, 0.25], ["O", "4b", 0, 0.8622, 0.25], ["O", "8c", 0.1601, 0.3701, 0.0537], ["O", "8c", 0.2039, 0.3849, 0.4616]], "relaxed_in": "r²SCAN", "starting_structure": "a calculated one from the Alexandria database"}, "values": {"electronic_permittivity": 5.89, "refractive_index": 2.43, "principal_refractive_indices": [2.403, 2.42, 2.458], "birefringence": 0.056, "reflectance_below_the_gap": 0.173, "electronic_polarisability_Å3_per_formula_unit": 24.2, "electronic_permittivity_tensor": [[5.77, 0, 0], [0, 6.04, 0], [0, 0, 5.86]], "born_charges_e": [{"site": "Bi1", "mean": 4.52, "tensor": [[3.36, 0, 0], [0, 4.75, 0.1], [0, -0.01, 5.46]]}, {"site": "Bi2", "mean": 4.95, "tensor": [[5.01, 0.69, -0.74], [0.6, 5.34, -0.03], [-0.26, -0.14, 4.5]]}, {"site": "Nb", "mean": 7.87, "tensor": [[7.59, 0, 0], [0, 7.62, 0.32], [0, 0.7, 8.4]]}, {"site": "O1", "mean": -3.24, "tensor": [[-3.56, 0, 0.33], [0, -3.15, 0], [0.52, 0, -3.01]]}, {"site": "O2", "mean": -3.46, "tensor": [[-1.79, 0, 0.2], [0, -2.28, 0], [0.2, 0, -6.31]]}, {"site": "O3", "mean": -3.16, "tensor": [[-3.72, 0, 0.61], [0, -3.2, 0], [0.54, 0, -2.57]]}, {"site": "O4", "mean": -3.14, "tensor": [[-2.74, 2.03, -0.73], [1.98, -3.82, 0.81], [-0.67, 0.88, -2.85]]}, {"site": "O5", "mean": -3.07, "tensor": [[-3.21, 0.72, 0.24], [0.6, -3.38, -0.6], [0.31, -0.87, -2.63]]}]}, "ground_state": {"method": "r²SCAN", "program": "dft", "energy_above_hull_meV_per_atom": 17, "magnetic_order": "none"}, "notes_on_the_results": {"notes": ["The field's k-mesh was a little too coarse. So HSE06's response is corrected by two thirds of the change that r²SCAN shows from that mesh to a converged one, since HSE06's electronic permittivity changed by about that share in our tests. Uncorrected, the mean electronic permittivity is 5.79.", "The structure's stability wasn't tested in HSE06. In r²SCAN a vibration at Γ is imaginary, at 148i cm⁻¹.", "The remaining notes are on the crystal's structure and ground state.", "The crystal lies 17 meV per atom above another structure of this formula, one built by analogy with a form of Sm₃NbO₇, in space group P-1.", "Without spin–orbit coupling, a wide gap in r²SCAN of an oxide of Bi is typically within about 10% of the measured edge of absorption."]}, "run_times": {"this_property": ["HSE06 single point (22 atoms, 16 k-points): 26 s on 16 vCPUs (AMD EPYC).", "HSE06 DFPT permittivity and Born charges with their ground state (22 atoms, 16 k-points): 21 min on 16 vCPUs (AMD EPYC).", "r²SCAN DFPT permittivity and Born charges with their ground state (22 atoms, 16 k-points): 95 s on 16 vCPUs (AMD EPYC).", "r²SCAN DFPT permittivity and Born charges with their ground state (22 atoms, 48 k-points, further k-points of its own for the field's response): 23 s on 16 vCPUs (AMD EPYC).", "Together these used 6.2 vCPU-hours."]}}